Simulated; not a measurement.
{"formula": "Mn2HfTe4", "space_group": "C2/m", "property": "Bader charges", "method": {"name": "r²SCAN+rVV10, with Bader's analysis of the density", "program": "our DFT code", "known_error": "In our tests on over 100 crystals, our DFT code's and VASP's mean charges of an element differed by 0.01 e in the median, and by about 0.3 e at most, in perchlorates, where our DFT code's match a calculation with all the electrons."}, "notes": ["Sites are numbered by element in the order of the structure's list, and are given only where an element's atoms differ by 0.05 e or more.", "A Bader charge is not an oxidation state: in a salt it's usually smaller, and in an alloy it also counts how the atoms share the space.", "Our own script averages the atoms' charges, and gives any maximum of the density on a bond between two like atoms of a non-metal or metalloid to those atoms.", "The values leave out spin–orbit coupling.", "The remaining notes are on the crystal's structure and ground state.", "r²SCAN+rVV10 can choose the wrong magnetic order, or give one to a crystal that really has none."], "caution": "The crystal's structure or ground state is in some doubt; see the notes after the results.", "values": {"mean_charges_e": {"Mn": 0.96, "Hf": 1.79, "Te": -0.93}, "charges_of_unlike_sites_e": {"Te1": -0.9, "Te2": -0.96}, "mean_basin_volumes_Å3": {"Mn": 13.8, "Hf": 15.0, "Te": 36.4}}, "structure": {"cell": {"a": 14.622, "b": 4.045, "c": 7.173, "beta": 117.59}, "sites": [["Mn", "4i", 0.2598, 0, 0.3059], ["Hf", "2a", 0, 0, 0], ["Te", "4i", 0.1124, 0, 0.4475], ["Te", "4i", 0.3654, 0, 0.0301]], "relaxed_in": "r²SCAN+rVV10", "starting_structure": "a calculated one from the Alexandria database"}, "ground_state": {"method": "r²SCAN+rVV10", "program": "our DFT code", "energy_above_hull_meV_per_atom": 57, "magnetic_order": "antiferromagnetic"}, "notes_on_the_results": {"notes": ["The remaining notes are on the crystal's structure and ground state.", "Calculated moments can open a gap as narrow as this crystal's in one that is really a metal, as r²SCAN's do in TaSe₂, though a real gap may also be wider."]}, "run_times": {"this_property": ["Our DFT code, r²SCAN+rVV10 single point with Bader charges (7 atoms, 243 k-points, spin-polarised): 35 s on 16 vCPUs (AMD EPYC)."]}}